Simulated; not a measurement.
{"series": "The Ir–Sn system: Hall coefficients", "what_changes": "the structure, and the share of Sn where the formulas differ", "about": "These values are gathered from the members' own records, and the series may have further members that aren't given here. A pair of members is compared in the methods that have both. The methods disagree on it if two put it in opposite orders, each by more than any stated margin, and it's otherwise too close to tell if one is within that margin. Signs are counted likewise. A percentage is null where the mean size is within the margin. Agreement between methods doesn't show that they're right.", "quantities": [{"quantity": "the mean weak-field Hall coefficient at 295 K, for equal mean free paths, in 1e-10 m³/C", "methods_and_checks": ["Plane-wave PAW DFT, on perfect crystals at zero pressure, some of which may really be disordered, or stable only at another pressure or temperature. The main method is r²SCAN. Every method takes the main one's 0 K lattice. The transport is semiclassical, and the scattering isn't calculated: all states are assumed to have equal paths. The mean is a third of the Hall tensor's trace, and is negative for electrons. Our Hall coefficients missed their lab check, which was fixed beforehand for equal paths. In 15 nonmagnetic compounds at room temperature, two of them silicides and none an aluminide, the main method's differed from the measured ones by a median 59%, with one sign wrong, and 5 of 14 elements' signs were wrong too. For equal times the compounds' differed by 57%, with no sign wrong. With the phonons' own scattering they differed by 39%, with no sign wrong, in the 14 that gave a value. Most of the measurements are of films or were read off figures, and three doubtful ones were left out. Other studies of three of our worst misses, which we looked for only afterwards, differ from those used by up to tenfold and lie nearer to ours, so these figures may overstate our errors up to twofold."], "members": [{"member": "IrSn (P6_3/mmc)", "note": "In HSE06 the program warned of a possible lower state, with a gap or unpaired spins, though true metals can get that warning too. None was searched for. For a field along at least one axis, the Hall coefficient's sign depends on the scattering.", "r²SCAN": -0.823, "PBEsol": -0.915, "LAK": -0.78, "HSE06": -0.628, "r²SCAN with spin–orbit coupling": -0.812}, {"member": "Ir5Sn7 (I4mm)", "note": "In HSE06 the program warned of a possible lower state, with a gap or unpaired spins, though true metals can get that warning too. None was searched for.", "r²SCAN": 10.8, "PBEsol": 10.6, "LAK": 14.1, "HSE06": 12.5, "r²SCAN with spin–orbit coupling": 12.2}, {"member": "IrSn2 (Fm-3m)", "r²SCAN": 2.9, "PBEsol": 3.98, "LAK": 3.7, "HSE06": 3.17, "r²SCAN with spin–orbit coupling": 2.58}, {"member": "Ir3Sn7 (Im-3m)", "note": "In LAK and HSE06 its Fermi surface is small, so a slight shift of its bands or slight doping could change these values greatly.", "r²SCAN": 171.0, "PBEsol": 69.8, "LAK": 629.0, "HSE06": 423.0, "r²SCAN with spin–orbit coupling": 85.4}, {"member": "IrSn4 (Ccce)", "note": "In HSE06 the program warned of a possible lower state, with a gap or unpaired spins, though true metals can get that warning too. None was searched for.", "r²SCAN": 5.27, "PBEsol": 4.71, "LAK": 6.17, "HSE06": 5.1, "r²SCAN with spin–orbit coupling": 3.24}, {"member": "IrSn4 (I4_1/acd)", "note": "In HSE06 the program warned of a possible lower state, with a gap or unpaired spins, though true metals can get that warning too. None was searched for. In r²SCAN its bands' parts of the mean Hall coefficient for equal paths nearly cancel, so unequal scattering could change even its sign. In HSE06 and r²SCAN with spin–orbit coupling the Hall tensor's terms change sharply with energy, which our row of energies may not resolve, so at 295 K it may be 10% off or more.", "r²SCAN": 3.12, "PBEsol": 3.71, "LAK": 4.09, "HSE06": 2.14, "r²SCAN with spin–orbit coupling": 0.082}], "agreement": {"margin": 0.05, "all methods": {"on_each_member's_sign": {"agree": 6, "disagree": 0}, "on_each_pair's_order": {"agree": 14, "disagree": 1}}, "PBEsol against r²SCAN": {"on_each_member's_sign": {"agree": 6, "disagree": 0}, "on_each_pair's_order": {"agree": 14, "disagree": 1}, "mean_difference": -16.7, "mean_absolute_difference_as_percent_of_the_mean_size": 53.5, "mean_absolute_difference_in_changes_between_members_as_percent_of_their_mean_size": 58.2}, "LAK against r²SCAN": {"on_each_member's_sign": {"agree": 6, "disagree": 0}, "on_each_pair's_order": {"agree": 15, "disagree": 0}, "mean_difference": 77.3, "mean_absolute_difference_as_percent_of_the_mean_size": 239.3, "mean_absolute_difference_in_changes_between_members_as_percent_of_their_mean_size": 259.6}, "HSE06 against r²SCAN": {"on_each_member's_sign": {"agree": 6, "disagree": 0}, "on_each_pair's_order": {"agree": 14, "disagree": 1}, "mean_difference": 42.2, "mean_absolute_difference_as_percent_of_the_mean_size": 131.7, "mean_absolute_difference_in_changes_between_members_as_percent_of_their_mean_size": 143.6}, "r²SCAN with spin–orbit coupling against r²SCAN": {"on_each_member's_sign": {"agree": 6, "disagree": 0}, "on_each_pair's_order": {"agree": 14, "disagree": 1}, "mean_difference": -14.9, "mean_absolute_difference_as_percent_of_the_mean_size": 47.6, "mean_absolute_difference_in_changes_between_members_as_percent_of_their_mean_size": 50.4}}}, {"quantity": "the mean weak-field Hall coefficient at 295 K, for equal relaxation times, in 1e-10 m³/C", "methods_and_checks": ["Plane-wave PAW DFT, on perfect crystals at zero pressure, some of which may really be disordered, or stable only at another pressure or temperature. The main method is r²SCAN. Every method takes the main one's 0 K lattice. The transport is semiclassical, and the scattering isn't calculated: all states are assumed to have equal times. The mean is a third of the Hall tensor's trace, and is negative for electrons. Our Hall coefficients missed their lab check, which was fixed beforehand for equal paths. In 15 nonmagnetic compounds at room temperature, two of them silicides and none an aluminide, the main method's differed from the measured ones by a median 59%, with one sign wrong, and 5 of 14 elements' signs were wrong too. For equal times the compounds' differed by 57%, with no sign wrong. With the phonons' own scattering they differed by 39%, with no sign wrong, in the 14 that gave a value. Most of the measurements are of films or were read off figures, and three doubtful ones were left out. Other studies of three of our worst misses, which we looked for only afterwards, differ from those used by up to tenfold and lie nearer to ours, so these figures may overstate our errors up to twofold."], "members": [{"member": "IrSn (P6_3/mmc)", "note": "In HSE06 the program warned of a possible lower state, with a gap or unpaired spins, though true metals can get that warning too. None was searched for. For a field along at least one axis, the Hall coefficient's sign depends on the scattering.", "r²SCAN": -0.627, "PBEsol": -0.701, "LAK": -0.616, "HSE06": -0.428, "r²SCAN with spin–orbit coupling": -0.569}, {"member": "Ir5Sn7 (I4mm)", "note": "In HSE06 the program warned of a possible lower state, with a gap or unpaired spins, though true metals can get that warning too. None was searched for.", "r²SCAN": 10.1, "PBEsol": 9.47, "LAK": 13.8, "HSE06": 13.4, "r²SCAN with spin–orbit coupling": 11.0}, {"member": "IrSn2 (Fm-3m)", "r²SCAN": 2.7, "PBEsol": 3.61, "LAK": 3.27, "HSE06": 2.5, "r²SCAN with spin–orbit coupling": 3.62}, {"member": "Ir3Sn7 (Im-3m)", "note": "In LAK and HSE06 its Fermi surface is small, so a slight shift of its bands or slight doping could change these values greatly.", "r²SCAN": 161.0, "PBEsol": 80.4, "LAK": 479.0, "HSE06": 441.0, "r²SCAN with spin–orbit coupling": 52.1}, {"member": "IrSn4 (Ccce)", "note": "In HSE06 the program warned of a possible lower state, with a gap or unpaired spins, though true metals can get that warning too. None was searched for.", "r²SCAN": 5.1, "PBEsol": 5.36, "LAK": 5.13, "HSE06": 4.47, "r²SCAN with spin–orbit coupling": 3.54}, {"member": "IrSn4 (I4_1/acd)", "note": "In HSE06 the program warned of a possible lower state, with a gap or unpaired spins, though true metals can get that warning too. None was searched for. In r²SCAN its bands' parts of the mean Hall coefficient for equal paths nearly cancel, so unequal scattering could change even its sign. In HSE06 and r²SCAN with spin–orbit coupling the Hall tensor's terms change sharply with energy, which our row of energies may not resolve, so at 295 K it may be 10% off or more.", "r²SCAN": 7.24, "PBEsol": 7.37, "LAK": 7.04, "HSE06": 6.2, "r²SCAN with spin–orbit coupling": 4.32}], "agreement": {"margin": 0.05, "all methods": {"on_each_member's_sign": {"agree": 6, "disagree": 0}, "on_each_pair's_order": {"agree": 14, "disagree": 1}}, "PBEsol against r²SCAN": {"on_each_member's_sign": {"agree": 6, "disagree": 0}, "on_each_pair's_order": {"agree": 15, "disagree": 0}, "mean_difference": -13.3, "mean_absolute_difference_as_percent_of_the_mean_size": 44.2, "mean_absolute_difference_in_changes_between_members_as_percent_of_their_mean_size": 49.3}, "LAK against r²SCAN": {"on_each_member's_sign": {"agree": 6, "disagree": 0}, "on_each_pair's_order": {"agree": 15, "disagree": 0}, "mean_difference": 53.7, "mean_absolute_difference_as_percent_of_the_mean_size": 172.7, "mean_absolute_difference_in_changes_between_members_as_percent_of_their_mean_size": 192.5}, "HSE06 against r²SCAN": {"on_each_member's_sign": {"agree": 6, "disagree": 0}, "on_each_pair's_order": {"agree": 15, "disagree": 0}, "mean_difference": 46.9, "mean_absolute_difference_as_percent_of_the_mean_size": 152.8, "mean_absolute_difference_in_changes_between_members_as_percent_of_their_mean_size": 170.3}, "r²SCAN with spin–orbit coupling against r²SCAN": {"on_each_member's_sign": {"agree": 6, "disagree": 0}, "on_each_pair's_order": {"agree": 14, "disagree": 1}, "mean_difference": -18.6, "mean_absolute_difference_as_percent_of_the_mean_size": 61.7, "mean_absolute_difference_in_changes_between_members_as_percent_of_their_mean_size": 67.5}}}, {"quantity": "the mean weak-field Hall coefficient at 295 K, for the phonons' own scattering, in 1e-10 m³/C", "methods_and_checks": ["Plane-wave PAW DFT, on perfect crystals at zero pressure, some of which may really be disordered, or stable only at another pressure or temperature. The main method is r²SCAN. The linearised Boltzmann equation was solved at 295 K, at each functional's own 0 K lattice and without spin–orbit coupling, with harmonic phonons and their couplings from density-functional perturbation theory. It leaves out thermal expansion, anharmonicity, defects and all other scattering. The mean is a third of the Hall tensor's trace, and is negative for electrons. Our Hall coefficients missed their lab check, which was fixed beforehand for equal paths. In 15 nonmagnetic compounds at room temperature, two of them silicides and none an aluminide, the main method's differed from the measured ones by a median 59%, with one sign wrong, and 5 of 14 elements' signs were wrong too. For equal times the compounds' differed by 57%, with no sign wrong. With the phonons' own scattering they differed by 39%, with no sign wrong, in the 14 that gave a value. Most of the measurements are of films or were read off figures, and three doubtful ones were left out. Other studies of three of our worst misses, which we looked for only afterwards, differ from those used by up to tenfold and lie nearer to ours, so these figures may overstate our errors up to twofold."], "members": [{"member": "IrSn (P6_3/mmc)", "note": "In HSE06 the program warned of a possible lower state, with a gap or unpaired spins, though true metals can get that warning too. None was searched for.", "r²SCAN": -0.022, "PBEsol": -0.083, "RPBE": -0.226}, {"member": "IrSn2 (Fm-3m)", "r²SCAN": 2.75, "PBEsol": 3.75, "RPBE": 3.81}], "agreement": {"margin": 0.05, "all methods": {"on_each_member's_sign": {"agree": 1, "disagree": 0, "too_close_to_tell": 1}, "on_each_pair's_order": {"agree": 1, "disagree": 0}}, "PBEsol against r²SCAN": {"on_each_member's_sign": {"agree": 1, "disagree": 0, "too_close_to_tell": 1}, "on_each_pair's_order": {"agree": 1, "disagree": 0}, "mean_difference": 0.469, "mean_absolute_difference_as_percent_of_the_mean_size": 38.3, "mean_absolute_difference_in_changes_between_members_as_percent_of_their_mean_size": 38.3}, "RPBE against r²SCAN": {"on_each_member's_sign": {"agree": 1, "disagree": 0, "too_close_to_tell": 1}, "on_each_pair's_order": {"agree": 1, "disagree": 0}, "mean_difference": 0.428, "mean_absolute_difference_as_percent_of_the_mean_size": 45.6, "mean_absolute_difference_in_changes_between_members_as_percent_of_their_mean_size": 45.6}}}, {"quantity": "the transverse magnetoresistance at 295 K, in 10 T and for a path of 10 nm, in %", "methods_and_checks": ["Plane-wave PAW DFT, on perfect crystals at zero pressure, some of which may really be disordered, or stable only at another pressure or temperature. The main method is r²SCAN. Every method takes the main one's 0 K lattice. The transport is semiclassical, and the scattering isn't calculated: all states are assumed to have equal paths. It's a mean over three axes at right angles, and has no lab check."], "members": [{"member": "IrSn (P6_3/mmc)", "note": "In HSE06 the program warned of a possible lower state, with a gap or unpaired spins, though true metals can get that warning too. None was searched for.", "r²SCAN": 1.1, "PBEsol": 1.2, "LAK": 1.0, "HSE06": 0.95, "r²SCAN with spin–orbit coupling": 1.0}, {"member": "Ir5Sn7 (I4mm)", "note": "In HSE06 the program warned of a possible lower state, with a gap or unpaired spins, though true metals can get that warning too. None was searched for.", "r²SCAN": 1.3, "PBEsol": 2.1, "LAK": 0.72, "HSE06": 0.73, "r²SCAN with spin–orbit coupling": 1.5}, {"member": "IrSn2 (Fm-3m)", "r²SCAN": 1.3, "PBEsol": 1.5, "LAK": 1.1, "HSE06": 1.2, "r²SCAN with spin–orbit coupling": 0.99}, {"member": "Ir3Sn7 (Im-3m)", "note": "In LAK and HSE06 its Fermi surface is small, so a slight shift of its bands or slight doping could change these values greatly.", "r²SCAN": 3.8, "PBEsol": 4.6, "LAK": 6.3, "HSE06": 5.6, "r²SCAN with spin–orbit coupling": 2.6}, {"member": "IrSn4 (Ccce)", "note": "In HSE06 the program warned of a possible lower state, with a gap or unpaired spins, though true metals can get that warning too. None was searched for.", "r²SCAN": 3.1, "PBEsol": 3.4, "LAK": 2.7, "HSE06": 2.9, "r²SCAN with spin–orbit coupling": 2.2}, {"member": "IrSn4 (I4_1/acd)", "note": "In HSE06 the program warned of a possible lower state, with a gap or unpaired spins, though true metals can get that warning too. None was searched for.", "r²SCAN": 5.5, "PBEsol": 5.7, "LAK": 5.1, "HSE06": 5.4, "r²SCAN with spin–orbit coupling": 4.3}], "agreement": {"margin": 0.01, "all methods": {"on_each_member's_sign": {"agree": 6, "disagree": 0}, "on_each_pair's_order": {"agree": 11, "disagree": 3, "too_close_to_tell": 1}}, "PBEsol against r²SCAN": {"on_each_member's_sign": {"agree": 6, "disagree": 0}, "on_each_pair's_order": {"agree": 14, "disagree": 0, "too_close_to_tell": 1}, "mean_difference": 0.4, "mean_absolute_difference_as_percent_of_the_mean_size": 14.9, "mean_absolute_difference_in_changes_between_members_as_percent_of_their_mean_size": 17.3}, "LAK against r²SCAN": {"on_each_member's_sign": {"agree": 6, "disagree": 0}, "on_each_pair's_order": {"agree": 12, "disagree": 2, "too_close_to_tell": 1}, "mean_difference": 0.137, "mean_absolute_difference_as_percent_of_the_mean_size": 26.0, "mean_absolute_difference_in_changes_between_members_as_percent_of_their_mean_size": 52.7}, "HSE06 against r²SCAN": {"on_each_member's_sign": {"agree": 6, "disagree": 0}, "on_each_pair's_order": {"agree": 12, "disagree": 2, "too_close_to_tell": 1}, "mean_difference": 0.113, "mean_absolute_difference_as_percent_of_the_mean_size": 18.1, "mean_absolute_difference_in_changes_between_members_as_percent_of_their_mean_size": 39.0}, "r²SCAN with spin–orbit coupling against r²SCAN": {"on_each_member's_sign": {"agree": 6, "disagree": 0}, "on_each_pair's_order": {"agree": 13, "disagree": 0, "too_close_to_tell": 2}, "mean_difference": -0.585, "mean_absolute_difference_as_percent_of_the_mean_size": 24.3, "mean_absolute_difference_in_changes_between_members_as_percent_of_their_mean_size": 34.8}}}]}